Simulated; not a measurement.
{"formula": "Sr2ZnO2IBr", "space_group": "I4mm", "property": "refractive index and optical absorption", "method": {"name": "r²SCAN+rVV10 by independent particles, moved to HSE06's gap, without excitons, local fields, phonons or spin–orbit coupling", "program": "dft", "known_error": "In our tests on 54 crystals with direct gaps over 1.2 eV, it missed the refractive index measured below the gap by 3% on average, while Abbe numbers were about a quarter too high, and absorption near the edge was often only half the measured."}, "notes": ["Local fields would lower the index and the absorption most for light polarised perpendicular to its layers. In our tests on four layered semiconductors, that index less the one within the layers was 0.2 to 0.6 too high, so a large birefringence may be half the real one, and a small one many times too small or of the wrong sign. If p, d or f levels of I form a band edge, spin–orbit coupling mixes them, which can brighten a weak or forbidden transition, though not one that parity forbids, and can shrink the spread between polarisations.", "The onsets share the error of HSE06's gap. In our tests on 31 oxides and halides of Zn, Cd, Ga, In, Ge, Sn or Sb, HSE06's gap was nearly always narrower than the measured one, by 0.55 eV on average.", "Coordinates of k are in the reciprocal axes of the conventional cell.", "The remaining notes are on the crystal's structure and ground state.", "The gap of an oxide of Zn, Cd, In or tetravalent Sn in r²SCAN+rVV10 is often half the real one."], "caution": "Some of these results are doubtful; see the notes after them.", "structure": {"cell": {"a": 4.095, "c": 17.899}, "sites": [["Sr", "2a", 0, 0, 0], ["Sr", "2a", 0, 0, 0.18], ["Zn", "2a", 0, 0, 0.5901], ["O", "4b", 0, 0.5, 0.0883], ["I", "2a", 0, 0, 0.4044], ["Br", "2a", 0, 0, 0.7509]], "relaxed_in": "r²SCAN+rVV10", "starting_structure": "a calculated one from the Open Quantum Materials Database"}, "values": {"refractive_index_at_long_wavelengths": 1.98, "electronic_permittivity": 3.93, "refractive_index_at_589_nm": 2.03, "refractive_index_at_589_nm_by_polarisation": {"across c": 2.02, "along c": 2.05}, "birefringence_at_long_wavelengths": 0.03, "birefringence_at_589_nm": 0.037, "abbe_number": 30, "onset_of_direct_absorption_at_1_per_μm_eV": 4.46, "onset_above_band_gap_eV": 1.3, "onset_of_direct_absorption_at_10_per_μm_eV": 5.1, "direct_absorption_at_589_nm_per_μm": 0, "efficiency_of_an_ideal_solar_cell_0.5_μm_thick_by_direct_absorption_percent": 0.0}, "ground_state": {"method": "r²SCAN+rVV10", "program": "dft", "energy_above_hull_meV_per_atom": 14, "magnetic_order": "none"}, "notes_on_the_results": {"notes": ["Every transition is moved up by 0.74 eV, which makes the least direct gap 4.37 eV, as in HSE06. The band gap in HSE06 is 3.16 eV, and without phonons nothing is absorbed between the two.", "The transition across r²SCAN+rVV10's least direct gap, at the zone-boundary point k = (0.5, 0.5, 0.5), is forbidden or nearly so: its Kane energy 2|p|²/m is under 0.01 eV. The first transition at that point whose mean Kane energy is 1 eV or more lies 2.19 eV higher.", "Some polarisation reaches 1 per μm at 4.42 eV, and at 4.54 eV all of them do, a spread of 0.12 eV. By axis, it is first reached at 4.42 eV across c and 4.54 eV along c.", "Up to 11 eV, the mean ε₂, smoothed by 0.1 eV, has peaks of 6.4 at 7.4 eV and 7.1 at 8.4 eV.", "Sunlight (AM1.5G) offers 1.2 mA/cm² above the band gap of 3.16 eV, of which a film 500 nm thick on a mirror, with no reflection at its front, absorbs 0.0 by direct transitions. With only the radiative loss of a perfect absorber with that gap, a film's efficiency would be 0.0%. With so indirect a gap a real film also absorbs with a phonon's help, as silicon does, and could be far more efficient.", "Spin–orbit coupling, which is left out, narrows the least direct gap by 0.32 eV, and may move the onsets by as much. A solar cell's efficiency could be far from this one."]}, "run_times": {"this_property": ["HSE06 single point with band energies (7 atoms, 64 k-points, bands at 1 k-point): 9 s on 16 vCPUs (Intel Xeon).", "r²SCAN+rVV10 single point with independent-particle optics (7 atoms, 100 k-points, 50-point k-mesh for the optics, 73 bands, k·p interpolation between the k-points): 43 s on 4 vCPUs (Intel Xeon).", "r²SCAN+rVV10 single point with independent-particle optics (7 atoms, 100 k-points, 1 k-point for the optics, 26 empty bands): 29 s on 4 vCPUs (Intel Xeon).", "Together these used 7.2 vCPU-minutes."]}}